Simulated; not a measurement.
{"formula": "LaPd4CuIn2", "space_group": "R-3m", "property": "plasma frequency and Fermi velocity", "method": {"name": "r²SCAN", "program": "The DFT code and BoltzTraP2 26.3.1", "known_error": "In our tests on 28 metals, its plasma frequencies missed the measured ones by 13% in the median and were mostly too high, most of all in the magnets Fe and FeSn, at 1.7 and 2.6 times the measured."}, "notes": ["BoltzTraP2 interpolated the bands from 144 irreducible k-points. The sums over the Fermi surface are at 300 K, without spin–orbit coupling. The plasma frequency is Drude's, unscreened. All electrons are taken to have one mean free path λ, which isn't calculated. Correlations that make electrons heavier are left out."], "values": {"plasma_frequency_eV": 4.68, "rms_fermi_velocity_1e5_m_per_s": 5.81, "resistivity_times_mean_free_path_1e-16_ohm_m2": 14.3, "lowest_plasma_frequency_eV": 3.72, "highest_plasma_frequency_eV": 5.1, "resistivity_times_mean_free_path_along_best_axis_1e-16_ohm_m2": 12.0, "resistivity_times_mean_free_path_along_worst_axis_1e-16_ohm_m2": 23.0}, "structure": {"cell": {"a": 4.464, "c": 26.395}, "sites": [["La", "3a", 0, 0, 0], ["Pd", "6c", 0, 0, 0.1324], ["Pd", "6c", 0, 0, 0.4026], ["Cu", "3b", 0, 0, 0.5], ["In", "6c", 0, 0, 0.2359]], "relaxed_in": "r²SCAN", "starting_structure": "a calculated one from the Alexandria database"}, "ground_state": {"method": "r²SCAN", "program": "dft", "energy_above_hull_meV_per_atom": 74, "magnetic_order": "none"}, "notes_on_the_results": {"notes": ["The plasma frequency is 5.10 eV in the ab plane and 3.72 along c, with a root mean square of 4.68. On their own k-mesh, these sums have 0.47 states per eV and atom at the Fermi level.", "The resistivity times λ is 12.0 × 10⁻¹⁶ Ω m² in the ab plane and 23.0 along c, with a harmonic mean of 14.3."]}, "run_times": {"this_property": ["r²SCAN single point with band energies (8 atoms, 392 k-points, bands at 66 k-points): 22 s on 4 vCPUs (AMD EPYC).", "r²SCAN single point with band energies, 2 runs (8 atoms, 392 k-points): 10 s (bands at 144 k-points) and 15 s (bands at 320 k-points) on 16 vCPUs (AMD EPYC).", "BoltzTraP2, band interpolation and Boltzmann transport, 2 runs (8 atoms): 8 s (5 bands, 66 irreducible k-points) and 8 s (6 bands, 144 irreducible k-points) on 4 vCPUs (AMD EPYC).", "Together these used 9.2 vCPU-minutes."]}}